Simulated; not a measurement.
{"formula": "FeRh4PdGa2", "space_group": "P4/mmm", "property": "magnetocrystalline anisotropy and orbital moments", "method": {"name": "r²SCAN with spin–orbit coupling, in the projected form, by second variation, summed by tetrahedra", "program": "dft", "known_error": "On 20 ferromagnetic metals in our tests, given their measured structures and orders, it had the measured easy direction for 16 and the anisotropy constant within a factor of two for 10, but another order can reverse its sign. r²SCAN has no unique form for spins that can tilt. On 60 random magnets with small cells, in the DFT code but with smearing, older PAW data and coarser k-meshes, the spin–orbit part in its multicollinear form, which we trust less, differed from the projected form's by a median of 21%, and had the other sign for 6. In the projected form, second variation came within 10% of self-consistent runs for 56 of the 58 of those that had both."}, "notes": ["The anisotropy field is 2K/M, the magnetic hardness is √(K/μ₀M²), and the bound on the energy product is for a coercivity as large as that field.", "The anisotropy is for 0 K, and includes the dipolar energy. We haven't tested the orbital moments against measurements.", "The remaining notes are on the crystal's structure and ground state.", "r²SCAN puts the magnetic metals Cr, Fe and Co too low in energy beside many of their compounds, so one that has been made can seem unstable, most of all where that element is among its competing phases.", "r²SCAN can give a metal moments that are too large, or that the real one lacks, and can choose the wrong order."], "values": {"anisotropy_constant_MJ_per_m3": 0.41, "anisotropy_energy_meV_per_magnetic_atom": 0.28, "easy_axis": "c", "direction_is_clear_of_the_k_point_error": true, "anisotropy_field_T": 1.7, "magnetic_hardness_parameter": 1.16, "bound_on_the_energy_product_kJ_per_m3": 75, "spin_magnetisation_T": 0.62, "orbital_moments_μB": {"spins along c": {"Fe": 0.058, "Rh": 0.029, "Pd": 0.065}, "spins along a": {"Fe": 0.056, "Rh": 0.036, "Pd": 0.028}}}, "structure": {"cell": {"a": 4.209, "c": 6.227}, "sites": [["Fe", "1a", 0, 0, 0], ["Rh", "4i", 0, 0.5, 0.2354], ["Pd", "1d", 0.5, 0.5, 0.5], ["Ga", "1b", 0, 0, 0.5], ["Ga", "1c", 0.5, 0.5, 0]], "relaxed_in": "r²SCAN", "starting_structure": "a calculated one from the Open Quantum Materials Database"}, "ground_state": {"method": "r²SCAN", "program": "dft", "energy_above_hull_meV_per_atom": 53, "magnetic_order": "ferromagnetic"}, "notes_on_the_results": {"notes": ["Spin–orbit coupling is added to the collinear state by second variation. In r²SCAN the spin moments within atomic spheres are Fe 3.40, Rh 0.59, Pd 0.33 μB. The magnetic atoms are taken to be those of Fe.", "The easy axis is c. Spins at right angles to it, along a, cost 0.279 meV per magnetic atom more, so K = 0.41 MJ/m³, to within about 0.05 from the k-points and how they are summed.", "In meV per magnetic atom, the energy along a less that along c is made of +0.289 from spin–orbit coupling in second variation with smearing, +0.008 from removing the smearing and −0.018 from the dipolar fields between the atoms (without a sample's shape). Half the change in each element's spin–orbit energy is Fe −0.045, Rh −0.045, Pd +0.376, Ga −0.009. That splits what two elements cause together equally between them, and would add up to the first part if second order were exact.", "Orbital moments are means over a site's atoms, projected on orthogonalised (Löwdin) atomic orbitals, in second variation, and positive where parallel to the atom's spin.", "The dipolar part is summed over the spin density of the run without spin–orbit coupling. It leaves out each atom's field on itself, taking an atom to be all the points that lie nearest to it.", "In its projected form, r²SCAN sees the spin density only along the direction that is being tested, so a tilt of the spins away from that direction has no exchange field.", "The finest k-mesh has 3,456 points. The directions' energies are summed on it by tetrahedra, which have no smearing but converge more slowly with the k-mesh. The density, the spin and orbital moments and the elements' shares have a Gaussian smearing of 0.1 eV. The PAW data and the cutoff, of 561 eV, are the defaults of the DFT code."]}, "run_times": {"this_property": ["r²SCAN single point (8 atoms, 432 k-points, spin-polarised): 14 s on 4 vCPUs (Intel Xeon).", "NumPy and SciPy, dipolar sum over the spin density: 2 s on 4 vCPUs (Intel Xeon).", "r²SCAN single point with force-theorem magnetic anisotropy, continued from the converged state (8 atoms, 432 k-points, 3,456-point k-mesh for the non-self-consistent bands, spin-polarised): 1.9 min on 4 vCPUs (Intel Xeon).", "Together these used 8.8 vCPU-minutes."]}}